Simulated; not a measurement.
{"material": "YPt2B", "space_group": "P6_222 (180)", "method": "Plane-wave PAW DFT in our DFT code, on a perfect, fully ordered crystal, which may really be disordered, or stable only at another pressure or temperature. The main method, r²SCAN, relaxed it at 0 K within its space group, and searched its primitive cell for a lower electronic or magnetic state. Its Fermi surface is in r²SCAN, PBEsol, LAK (the meta-GGA of Lebeda, Aschebrock and Kümmel), HSE06 and r²SCAN with spin–orbit coupling, all from that structure and any moments, with no further search. Spin–orbit coupling is left out unless it's named. The interpolated bands were cut into sheets at a row of energies, for a thermal mean at 295 K, and Chambers's formula was summed over the electrons' semiclassical orbits on them, without magnetic breakdown. Except in any section on phonons, the scattering isn't calculated. Every state is assumed to have either the same mean free path λ or the same relaxation time, whose size then cancels from the weak-field Hall coefficient. In r²SCAN with spin–orbit coupling the sheets are the program's coarser ones, since the run with the usual ones failed. The Hall tensors for assumed scattering in r²SCAN with spin–orbit coupling, at 295 K, and any bands' parts of them, come instead from further runs, in which our own code summed the weak-field limit of Chambers's formula over the sheets' triangles, with no orbits. Those sheets were cut at the usual accuracy.", "definitions": "The Hall tensor R is that of E = (R B) × J, and is negative for electrons. Its mean is a third of its trace. The Hall density is 1/|eR|, from that mean, and counts the carriers only for a single round pocket. ρλ is the resistivity times an equal path, and its mean is that of the mean conductivity. The Hall mobility is the size of the mean R over the mean resistivity, so in an anisotropic metal it mixes directions. It's left out where the anisotropy is extreme, or puts it above the mobility for every choice of axes. The ballistic conductance is per area of the named plane. x lies along a, y in the plane of a and b, and z at right angles to both.", "tests": "Our tests, as shares of a Hall tensor's largest component (or of 0.5e-10 m³/C, if that is more), for assumed scattering: in the main method, finer meshes and sheets moved about 4,000 metals' tensors at 0 K by a median 0.3%, about one in 100 by over 10%, and the worst by 56%. Our own sum over the triangles stands in for the orbits where the usual sheets failed, where ρλ differs over tenfold between directions, or where the tensors at 0 and 295 K lie very far apart. In PBEsol, VASP with BoltzTraP2 repeated 131 cells of up to 8 atoms within a median 2.5% for equal paths and 5% for equal times, though a tenth were over about 20% off, and the worst 73%. The finer settings moved the mean transverse magnetoresistance at 100 T nm by a median 0.3% of itself and up to 20%, where it's over 0.001%. HSE06's k-mesh is twice as coarse as the others', and neither it nor the phonons' meshes were tested.", "lab_check": "Our Hall coefficients missed their lab check, which was fixed beforehand for equal paths. In 15 nonmagnetic compounds at room temperature, two of them silicides and none an aluminide, the main method's differed from the measured ones by a median 59%, with one sign wrong, and 5 of 14 elements' signs were wrong too. For equal times the compounds' differed by 57%, with no sign wrong. With the phonons' own scattering they differed by 39%, with no sign wrong, in the 14 that gave a value. Most of the measurements are of films or were read off figures, and three doubtful ones were left out. Other studies of three of our worst misses, which we looked for only afterwards, differ from those used by up to tenfold and lie nearer to ours, so these figures may overstate our errors up to twofold.", "series": ["Crystals in P6_222 with 3 B, 6 Pt and 3 X in the primitive cell: Hall coefficients"], "doubts": ["Some of these results are doubtful; see the notes after them."], "with_the_phonons'_scattering": "Its phonons weren't calculated, so its stability is unchecked too.", "Hall_coefficient_at_295_K_for_assumed_scattering_1e-10_m3_C": {"r²SCAN": {"equal_mean_free_paths": {"field along a": 9.33, "field along c": 1.92, "mean": 6.86}, "equal_relaxation_times": {"field along a": -32.2, "field along c": -40.4, "mean": -35.0}}, "PBEsol": {"equal_mean_free_paths": {"field along a": 11.6, "field along c": 8.63, "mean": 10.6}, "equal_relaxation_times": {"field along a": -29.7, "field along c": -34.7, "mean": -31.4}}, "LAK": {"equal_mean_free_paths": {"field along a": 8.96, "field along c": -6.43, "mean": 3.83}, "equal_relaxation_times": {"field along a": -33.9, "field along c": -49.1, "mean": -39.0}}, "HSE06": {"equal_mean_free_paths": {"field along a": 20.5, "field along c": 10.9, "mean": 17.3}, "equal_relaxation_times": {"field along a": -28.3, "field along c": -31.4, "mean": -29.4}}, "r²SCAN with spin–orbit coupling": {"equal_mean_free_paths": {"field along a": 12.4, "field along c": -12.2, "mean": 4.2}, "equal_relaxation_times": {"field along a": -20.1, "field along c": -38.6, "mean": -26.3}}}, "its_mean_for_equal_paths": {"sign": "All 5 methods with a value have it positive, though they share that assumption.", "range_across_methods_1e-10_m3_C": 13.5, "as_percent_of_their_mean_size": 160.0, "equal_times_give_the_opposite_sign_in": ["r²SCAN", "PBEsol", "LAK", "HSE06", "r²SCAN with spin–orbit coupling"]}, "by_band_in_r²SCAN_for_equal_paths": {"about": "The bands near the Fermi level, upwards in energy, but for those with next to no part. Two that a screw axis sticks together on a face of the zone count as one.", "bands": [{"percent_of_the_conductivity": 53.9, "part_of_the_mean_Hall_coefficient_1e-10_m3_C": 29.9}, {"percent_of_the_conductivity": 42.6, "part_of_the_mean_Hall_coefficient_1e-10_m3_C": -16.6}, {"percent_of_the_conductivity": 2.7, "part_of_the_mean_Hall_coefficient_1e-10_m3_C": -4.26}, {"percent_of_the_conductivity": 0.7, "part_of_the_mean_Hall_coefficient_1e-10_m3_C": -1.93}, {"percent_of_the_conductivity": 0.0, "part_of_the_mean_Hall_coefficient_1e-10_m3_C": -0.223}]}, "magnetoresistance": {"about": "The rise of the resistivity in a field, in % and to no finer than 0.001, for equal paths. It depends only on the field times the path. A mean is over fields and currents along x, y and z. These values have no lab check.", "transverse_mean": {"r²SCAN": {"100 T nm": 2.4, "1000 T nm": 87.0}, "PBEsol": {"100 T nm": 2.3, "1000 T nm": 85.0}, "LAK": {"100 T nm": 2.4, "1000 T nm": 87.0}, "HSE06": {"100 T nm": 2.4, "1000 T nm": 94.0}, "r²SCAN with spin–orbit coupling": {"100 T nm": 2.7, "1000 T nm": 80.0}}, "longitudinal_mean": {"r²SCAN": {"100 T nm": 0.68, "1000 T nm": 13.0}, "PBEsol": {"100 T nm": 0.65, "1000 T nm": 13.0}, "LAK": {"100 T nm": 0.67, "1000 T nm": 13.0}, "HSE06": {"100 T nm": 0.63, "1000 T nm": 13.0}, "r²SCAN with spin–orbit coupling": {"100 T nm": 0.85, "1000 T nm": 14.0}}, "in_r²SCAN_at_100_T_nm": {"field along x": {"current along x": 0.94, "current along y": 3.1, "current along z": 1.2}, "field along y": {"current along x": 3.1, "current along y": 0.93, "current along z": 1.2}, "field along z": {"current along x": 2.9, "current along y": 2.9, "current along z": 0.16}}}, "Fermi_surface": {"r²SCAN": {"rho_lambda_1e-16_ohm_m2": {"along a": 81.4, "along c": 44.5, "mean": 63.8}, "mean_speed_1e5_m_s": 3.35, "ballistic_conductance_1e15_S_m2": {"(0001)": 0.145, "(10-10)": 0.098, "(11-20)": 0.0978, "(10-11)": 0.116}}, "PBEsol": {"rho_lambda_1e-16_ohm_m2": {"along a": 82.0, "along c": 44.6, "mean": 64.1}, "mean_speed_1e5_m_s": 3.19, "ballistic_conductance_1e15_S_m2": {"(0001)": 0.144, "(10-10)": 0.097, "(11-20)": 0.097, "(10-11)": 0.115}}, "LAK": {"rho_lambda_1e-16_ohm_m2": {"along a": 80.9, "along c": 44.8, "mean": 63.8}, "mean_speed_1e5_m_s": 3.4, "ballistic_conductance_1e15_S_m2": {"(0001)": 0.144, "(10-10)": 0.0984, "(11-20)": 0.0979, "(10-11)": 0.116}}, "HSE06": {"rho_lambda_1e-16_ohm_m2": {"along a": 83.2, "along c": 51.6, "mean": 69.1}, "mean_speed_1e5_m_s": 3.64, "ballistic_conductance_1e15_S_m2": {"(0001)": 0.128, "(10-10)": 0.0945, "(11-20)": 0.0935, "(10-11)": 0.108}}, "r²SCAN with spin–orbit coupling": {"rho_lambda_1e-16_ohm_m2": {"along a": 92.3, "along c": 58.2, "mean": 77.3}, "mean_speed_1e5_m_s": 2.93, "ballistic_conductance_1e15_S_m2": {"(0001)": 0.112, "(10-10)": 0.0847, "(11-20)": 0.0845, "(10-11)": 0.0963}}}, "at_0_K": {"Hall_coefficient_1e-10_m3_C": {"r²SCAN": {"equal_mean_free_paths": {"field along a": 12.1, "field along c": 6.01, "mean": 10.0}, "equal_relaxation_times": {"field along a": -30.8, "field along c": -27.2, "mean": -29.6}}, "PBEsol": {"equal_mean_free_paths": {"field along a": 16.5, "field along c": 13.1, "mean": 15.4}, "equal_relaxation_times": {"field along a": -26.7, "field along c": -14.6, "mean": -22.7}}, "LAK": {"equal_mean_free_paths": {"field along a": 12.3, "field along c": 1.8, "mean": 8.78}, "equal_relaxation_times": {"field along a": -32.7, "field along c": -34.5, "mean": -33.3}}, "HSE06": {"equal_mean_free_paths": {"field along a": 27.9, "field along c": 18.3, "mean": 24.7}, "equal_relaxation_times": {"field along a": -23.7, "field along c": -17.7, "mean": -21.7}}, "r²SCAN with spin–orbit coupling": {"equal_mean_free_paths": {"field along a": 7.44, "field along c": -28.5, "mean": -4.55}, "equal_relaxation_times": {"field along a": -20.5, "field along c": -29.5, "mean": -23.5}}}, "largest_change_of_a_component_with_finer_meshes_and_sheets_in_r²SCAN": {"equal_mean_free_paths": {"1e-10_m3_C": 0.11, "percent_of_the_largest_component": 0.9}, "equal_relaxation_times": {"1e-10_m3_C": 0.12, "percent_of_the_largest_component": 0.4}}}, "copper_calculated_likewise": {"Hall_coefficient_at_295_K_1e-10_m3_C": {"with_the_phonons'_scattering": {"r²SCAN": -0.399, "PBEsol": -0.389, "RPBE": -0.477}, "equal_mean_free_paths": {"r²SCAN": -0.357, "PBEsol": -0.358, "LAK": -0.35, "HSE06": -0.375}, "equal_relaxation_times": {"r²SCAN": -0.452, "PBEsol": -0.453, "LAK": -0.444, "HSE06": -0.472}}, "transverse_magnetoresistance_at_100_T_nm_percent": {"r²SCAN": 0.027, "PBEsol": 0.027, "LAK": 0.027, "HSE06": 0.028}}, "structure_in_r²SCAN": {"conventional_cell": {"lengths_A": [5.3194, 5.3194, 7.971], "angles_deg": [90.0, 90.0, 120.0]}, "primitive_vectors_A": [[5.3194, 0.0, 0.0], [-2.6597, 4.6067, 0.0], [0.0, 0.0, 7.971]], "fractional_sites": [["Y", 0.5, 0.0, 0.0], ["Y", 0.0, 0.5, 0.6667], ["Y", 0.5, 0.5, 0.3333], ["Pt", 0.1527, 0.3054, 0.0], ["Pt", 0.6946, 0.8473, 0.6667], ["Pt", 0.1527, 0.8473, 0.3333], ["Pt", 0.8473, 0.6946, 0.0], ["Pt", 0.3054, 0.1527, 0.6667], ["Pt", 0.8473, 0.1527, 0.3333], ["B", 0.5, 0.0, 0.5], ["B", 0.0, 0.5, 0.1667], ["B", 0.5, 0.5, 0.8333]]}, "notes_on_the_results": {"doubts": ["The mean Hall coefficient's sign depends on the scattering: r²SCAN's for equal paths is the opposite of that for equal times, and so may be wrong.", "In r²SCAN its bands' parts of the mean Hall coefficient for equal paths nearly cancel, so unequal scattering could change even its sign."]}, "run_times": ["r²SCAN relaxation of the crystal, with a search for lower electronic states, in our DFT code (12 atoms): 195 s on 32 vCPUs (AMD EPYC 9755).", "r²SCAN Fermi sheets at 295 K, with their orbits in a magnetic field, in our DFT code (12 atoms): 103 s on 16 vCPUs (AMD EPYC).", "r²SCAN Fermi sheets at 0 K, with their orbits in a magnetic field, in our DFT code, 2 runs (12 atoms): 48 to 114 s each on 16 vCPUs (Intel Xeon).", "PBEsol Fermi sheets at 295 K, with their orbits in a magnetic field, in our DFT code (12 atoms): 77 s on 16 vCPUs (AMD EPYC).", "PBEsol Fermi sheets at 0 K, with their orbits in a magnetic field, in our DFT code (12 atoms): 20 s on 16 vCPUs (AMD EPYC).", "LAK Fermi sheets at 295 K, with their orbits in a magnetic field, in our DFT code (12 atoms): 121 s on 16 vCPUs (Intel Xeon).", "LAK Fermi sheets at 0 K, with their orbits in a magnetic field, in our DFT code (12 atoms): 31 s on 16 vCPUs (AMD EPYC).", "HSE06 Fermi sheets at 295 K, with their orbits in a magnetic field, in our DFT code (12 atoms): 239 s on 16 vCPUs (AMD EPYC 9755).", "HSE06 Fermi sheets at 0 K, with their orbits in a magnetic field, in our DFT code (12 atoms): 133 s on 16 vCPUs (AMD EPYC).", "r²SCAN with spin–orbit coupling Fermi sheets at 295 K, with their orbits in a magnetic field, in our DFT code, in which at least one calculation stopped for want of memory: 170 s on 16 vCPUs (AMD EPYC).", "r²SCAN with spin–orbit coupling Fermi sheets at 295 K, with their orbits in a magnetic field, in our DFT code (12 atoms): 120 s on 16 vCPUs (Intel Xeon).", "r²SCAN with spin–orbit coupling Fermi sheets at 0 K, with their orbits in a magnetic field, in our DFT code (12 atoms): 100 s on 16 vCPUs (Intel Xeon).", "r²SCAN with spin–orbit coupling Fermi sheets at 295 K, for the sum over their triangles, in our DFT code (12 atoms): 1,321 s on 16 vCPUs (Intel Xeon)."]}